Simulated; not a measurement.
{"formula": "Mg6ZnVO8", "space_group": "P4/mmm", "property": "magnetic ordering temperature, exchange couplings and magnons", "method": {"name": "r²SCAN linear response, with a classical Monte Carlo", "program": "The DFT code and UppASD 6.0.2"}, "notes": ["The spins are turned slightly, with all the electrons free to relax, and the energy is mapped on E = −Σ J e·e over pairs of unit vectors, so a positive J favours parallel spins.", "The magnons are from linear spin-wave theory without anisotropy.", "The response leaves out the U with which the crystal was relaxed.", "The Curie–Weiss temperature is much rougher than an ordering temperature, and can have the wrong sign where couplings compete.", "A coupling's neighbours are the number of such pairs that an atom of its first site has, on average.", "With the same couplings, quantum spins S would have mean-field and Curie–Weiss temperatures (S + 1)/S times as large as these classical ones.", "The remaining notes are on the crystal's structure and ground state.", "In our tests on oxides, the gap in r²SCAN with a U missed measured ones by 0.5 eV on average, and was about as often too wide as too narrow.", "r²SCAN+U can choose the wrong magnetic order, or give one to a crystal that really has none."], "caution": "Some of these results are doubtful; see the notes after them.", "structure": {"cell": {"a": 4.234, "c": 8.466}, "sites": [["Mg", "1a", 0, 0, 0], ["Mg", "1b", 0, 0, 0.5], ["Mg", "4i", 0, 0.5, 0.2488], ["Zn", "1c", 0.5, 0.5, 0], ["V", "1d", 0.5, 0.5, 0.5], ["O", "2e", 0, 0.5, 0.5], ["O", "2f", 0, 0.5, 0], ["O", "2g", 0, 0, 0.2499], ["O", "2h", 0.5, 0.5, 0.2474]], "relaxed_in": "r²SCAN+U (U = 1 eV on V)", "starting_structure": "a calculated one from the Materials Project"}, "values": {"neel_temperature_K": 141, "mean_field_temperature_K": 338, "curie_weiss_temperature_K": -337, "model_keeps_the_order": true, "magnon_bandwidth_meV": 60, "fastest_magnon_speed_km_per_s": 27, "slowest_magnon_speed_km_per_s": 1.6, "mean_spins_with_what_they_induce_μB": {"V": 2.94}, "chief_couplings": [{"pair": "V–V", "distance_Å": 4.23, "neighbours": 4, "spins": "opposed", "J_meV": -21.8}, {"pair": "V–V", "distance_Å": 5.99, "neighbours": 4, "spins": "parallel", "J_meV": -0.07}, {"pair": "V–V", "distance_Å": 8.47, "neighbours": 4, "spins": "parallel", "J_meV": 0.12}, {"pair": "V–V", "distance_Å": 8.47, "neighbours": 2, "spins": "opposed", "J_meV": -0.01}]}, "ground_state": {"method": "r²SCAN+U", "program": "dft", "energy_above_hull_meV_per_atom": 53, "magnetic_order": "antiferromagnetic"}, "notes_on_the_results": {"notes": ["In this calculation it is an insulator.", "All of one atom's couplings add up to: V +87.5 meV. In such a sum each counts as positive where it favours this order. The model fades them out between 7 and 14 Å, and each sum is of the faded ones, though the chief couplings are given whole. In the model, parallel spins lie 87 meV per spin above this order, with the structure held.", "In the model this order is stable against every small turn, so no spiral, canting or other order lies lower.", "In one direction its order has next to no stiffness, since its layers or chains are hardly coupled or since couplings cancel, and a lone layer or chain of such spins never quite orders. So the Monte Carlo's figure is only an estimate: the temperature at which the order spreads across the finite sample that was simulated, or across one of its layers. Whether and where the real crystal orders would depend on its anisotropy and on quantum fluctuations, which are left out.", "The response is on a k-mesh of 147 points, with a smearing of 0.05 eV."]}, "run_times": {"this_property": ["r²SCAN single point (32 atoms, 75 k-points, spin-polarised, light settings): 6 s on 16 vCPUs (Intel Xeon).", "r²SCAN single point with exchange couplings (32 atoms, 147 k-points, spin-polarised): 6.5 min on 16 vCPUs (Intel Xeon).", "UppASD, classical Heisenberg Monte Carlo temperature scan with the model's ground state and spin waves (2 spins and 78 couplings per cell, supercells of some thousands of spins): 1.8 min on 2 vCPUs (AMD EPYC).", "Together these used 1.8 vCPU-hours."]}}